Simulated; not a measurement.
{"formula": "Ag7S5", "space_group": "C2/m", "property": "optical response and colour of a metal", "method": {"name": "r²SCAN", "program": "dft", "known_error": "In our tests on 21 metals, its reflectance near 633 nm missed the measured one by 4 percentage points in the median, but by 19 to 28 in copper, TiN and AuAl₂, and in an earlier test by 38 in VN."}, "notes": ["The spectrum is that of independent particles, without local fields or spin–orbit coupling. The free electrons' damping isn't calculated, but taken as 0.1 eV. The transitions between bands are smeared by 0.1 eV, and their lifetimes, which would smooth peaks and dips, are left out.", "A reflectance is a flat surface's at normal incidence, and the colour is that of its mirror reflection in daylight. They and ε are means over polarisations. The film is free-standing and has that mean ε, and the sunlight is AM1.5G. The sphere is far smaller than the wavelength, and a value for a range is a mean over photon energy. The dip is the lowest clear local minimum from 390 to 750 nm, and its place is only rough.", "The lowest plasmon is taken as the first energy at which ε₁ rises through zero with an ε₂ under 2, or under 5 if that zero is sharp. The strongest peak of energy loss can lie far higher. Over 8 eV ε₁ often grazes zero, so the plasmon can be many eV wide, and another zero could have counted. Its energy hasn't been tested against measurement."], "caution": "Some of these results are doubtful; see the notes after them.", "structure": {"cell": {"a": 12.2, "b": 3.548, "c": 11.087, "beta": 104.07}, "sites": [["Ag", "2a", 0, 0, 0], ["Ag", "4i", 0.1538, 0, 0.5745], ["Ag", "4i", 0.2392, 0, 0.8422], ["Ag", "4i", 0.4666, 0, 0.7221], ["S", "2d", 0, 0.5, 0.5], ["S", "4i", 0.2069, 0, 0.3108], ["S", "4i", 0.3885, 0, 0.0744]], "relaxed_in": "r²SCAN", "starting_structure": "a calculated one from the Alexandria database"}, "values": {"unscreened_plasma_energy_of_free_electrons_eV": 3.17, "least_unscreened_plasma_energy_over_polarisations_eV": 1.16, "polarisation_of_plasmon_and_onset": "in the direction in which the crystal conducts best", "lowest_plasmon_eV": 15.59, "interband_onset_eV": null, "reflectance_percent": {"450 nm": 17, "550 nm": 26, "633 nm": 42, "650 nm": 44}, "permittivity_at_633_nm": {"ε1": -1.1, "ε2": 3.0}, "dip_in_reflectance": {"wavelength_nm": 480, "reflectance_percent": 16}, "interband_ε2": {"0.5 eV": 19, "0.75 eV": 21, "1 eV": 22, "1.25 eV": 22, "1.5 eV": 7.5, "2 eV": 2.6, "3 eV": 2.5, "5 eV": 7.1}, "plasmonic_quality_−ε1/ε2_at_633_nm": 0.35, "colour_CIELAB": {"L*": 59, "a*": 15, "b*": 20, "C*": 25}, "sunlight_absorbed_by_an_opaque_piece_percent": 55, "daylight_through_a_10_nm_film_percent": 78, "width_of_hyperbolic_range_eV": 0.39, "absorption_of_a_small_sphere_in_water_um2_per_um3": {"400 to 700 nm": 22, "700 to 1350 nm": 10}, "mean_interband_ε2_from_800_to_2500_nm": 19}, "ground_state": {"method": "r²SCAN", "program": "dft", "energy_above_hull_meV_per_atom": 65, "magnetic_order": "none"}, "notes_on_the_results": {"notes": ["The free electrons' plasma energy is 3.17 eV (5.1 along b, 1.5 at 12° from c and 1.2 at 26° from a). The plasmon is given for light polarised in the direction in which the crystal conducts best. That polarisation's ε₁ first rises through zero at 2.41 eV, but with an ε₂ of 2.1 that is too damped to count as a plasmon. With such a loss a zero counts only if its width is under a fifth of its energy, and this one's width is 0.50 eV. The lowest zero that is sharp, or has little loss, is the plasmon at 15.59 eV.", "Up to 8 eV, the mean ε₂ of the transitions between bands has local peaks of 22 at 1.0 eV and 7.7 at 4.3 eV. For light polarised in the direction in which the crystal conducts best, the ε₂ of the transitions between bands is already over 1 at 0.3 eV, the lowest energy that is looked at, so no onset is given. A clear window, in which it stays under 1 just above the plasmon, is looked for only where the plasmon lies under 5 eV.", "At 633 nm, by axis, ε is −4.7 + 4.1i along b, −2.9 + 3.2i at 6° from a and 4.4 + 1.7i nearly perpendicular to the ab plane. Depending on the polarisation, the reflectance runs from 14 to 61%, a contrast of 46 points by the unrounded values.", "Between 0.5 and 5 eV, a small sphere of it in water absorbs with its most prominent peak at 2.04 eV, where its cross-section for each volume is 42 μm² per μm³ and ε is −3.7 + 3.3i for the polarisation that absorbs most. The sphere's plasmon needs ε₁ near −3.5 and a small ε₂.", "From 1.69 eV to 2.08 eV the crystal is hyperbolic: ε₁ is negative for one polarisation and positive for another, and in both larger in size than ε₂. The loss matters least at 1.75 eV, where ε is −6.9 + 4.7i at 4° from a and 2.8 + 1.9i nearly perpendicular to the ab plane. Its lower end is set by the positive ε₁, and just beyond it ε is 1.9 + 1.9i nearly perpendicular to the ab plane. Its upper end is set by the negative ε₁, and just beyond it ε is −3.1 + 3.1i along b. The next widest such range is from 0.30 to 0.67 eV.", "r²SCAN puts the filled d bands of Ag too high, so any transitions from them begin too low, in a true metal by some tenths of an eV. Its free electrons move almost only along one direction. Such a metal often opens a gap by a Peierls distortion, which needs a larger cell or less symmetry than the relaxation allows."]}, "run_times": {"this_property": ["r²SCAN single point with independent-particle optics (12 atoms, 288 k-points, 144-point k-mesh for the optics, 151 bands, k·p interpolation between the k-points): 35 s on 16 vCPUs (AMD EPYC)."]}}